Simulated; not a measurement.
{"formula": "SrNi10P6", "space_group": "Pnma", "property": "electric field gradients and quadrupole couplings", "method": {"name": "r²SCAN", "program": "our DFT code", "known_error": "In our tests on 74 crystals, 83 quadrupole couplings of various elements lay typically 10% from the measured ones, and within 25% four times in five, though small ones can be far off."}, "notes": ["The gradients are for atoms at rest. Vzz is the tensor's principal value of largest size. A coupling is the size of eQVzz/h, for the isotope's tabulated quadrupole moment Q (Stone, IAEA, INDC(NDS)-0833, 2021). A site's number counts its element's sites in the structure's order."], "caution": "Some of these results are doubtful; see the notes after them.", "values": {"sites": {"Sr": {"Vzz_1e21_V_per_m2": 3.19, "asymmetry": 0.9, "isotope": "87Sr", "quadrupole_coupling_size_MHz": 23.5, "highest_NQR_line_MHz": 3.65}, "Ni1": {"Vzz_1e21_V_per_m2": -1.47, "asymmetry": 0.89, "Vzz_axis": "along b", "isotope": "61Ni", "quadrupole_coupling_size_MHz": 5.76, "highest_NQR_line_MHz": 3.24}, "Ni2": {"Vzz_1e21_V_per_m2": 1.03, "asymmetry": 0.45, "Vzz_axis": "along c", "isotope": "61Ni", "quadrupole_coupling_size_MHz": 4.05, "highest_NQR_line_MHz": 2.09}, "Ni3": {"Vzz_1e21_V_per_m2": -1.55, "asymmetry": 0.78, "Vzz_axis": "along b", "isotope": "61Ni", "quadrupole_coupling_size_MHz": 6.06, "highest_NQR_line_MHz": 3.32}, "Ni4": {"Vzz_1e21_V_per_m2": -2.28, "asymmetry": 0.41, "Vzz_axis": "along b", "isotope": "61Ni", "quadrupole_coupling_size_MHz": 8.92, "highest_NQR_line_MHz": 4.59}, "Ni5": {"Vzz_1e21_V_per_m2": -2.36, "asymmetry": 0.4, "Vzz_axis": "at 84° to its shortest bond (to P)", "isotope": "61Ni", "quadrupole_coupling_size_MHz": 9.23, "highest_NQR_line_MHz": 4.74}, "Ni6": {"Vzz_1e21_V_per_m2": 2.0, "asymmetry": 0.73, "Vzz_axis": "towards a neighbouring P", "isotope": "61Ni", "quadrupole_coupling_size_MHz": 7.83, "highest_NQR_line_MHz": 4.24}, "Ni7": {"Vzz_1e21_V_per_m2": 4.79, "asymmetry": 0.65, "Vzz_axis": "at 57° to its shortest bond (to P)", "isotope": "61Ni", "quadrupole_coupling_size_MHz": 18.8, "highest_NQR_line_MHz": 10.0}, "P1": {"Vzz_1e21_V_per_m2": -3.38, "asymmetry": 0.59}, "P2": {"Vzz_1e21_V_per_m2": -1.8, "asymmetry": 0.71}, "P3": {"Vzz_1e21_V_per_m2": -2.62, "asymmetry": 0.23}, "P4": {"Vzz_1e21_V_per_m2": 2.4, "asymmetry": 0.61}, "P5": {"Vzz_1e21_V_per_m2": 3.04, "asymmetry": 0.55}}}, "structure": {"cell": {"a": 15.918, "b": 6.401, "c": 8.663}, "sites": [["Sr", "4c", 0.2491, 0.25, 0.0185], ["Ni", "4c", 0.0524, 0.25, 0.2248], ["Ni", "4c", 0.2052, 0.25, 0.3951], ["Ni", "4c", 0.2924, 0.25, 0.6342], ["Ni", "4c", 0.4615, 0.25, 0.808], ["Ni", "8d", 0.0753, 0.5513, 0.0478], ["Ni", "8d", 0.0769, 0.05, 0.4869], ["Ni", "8d", 0.0841, 0.5007, 0.7671], ["P", "4c", 0.0426, 0.25, 0.9425], ["P", "4c", 0.1568, 0.25, 0.6457], ["P", "4c", 0.3408, 0.25, 0.3876], ["P", "4c", 0.4592, 0.25, 0.082], ["P", "8d", 0.1447, 0.5081, 0.2683]], "relaxed_in": "r²SCAN", "starting_structure": "a measured one from the Crystallography Open Database"}, "ground_state": {"method": "r²SCAN", "program": "our DFT code", "energy_above_hull_meV_per_atom": 3, "magnetic_order": "none"}, "notes_on_the_results": {"notes": ["By Löwdin's projections, Ni4's d orbitals hold 8.91 electrons, and dxy + dx²−y² − (dxz + dyz)/2 − dz² is −0.05, with z along the axis of Vzz; Ni5's d orbitals hold 8.89 electrons, and dxy + dx²−y² − (dxz + dyz)/2 − dz² is −0.05, with z along the axis of Vzz; Ni7's d orbitals hold 8.88 electrons, and dxy + dx²−y² − (dxz + dyz)/2 − dz² is +0.10, with z along the axis of Vzz. These counts move charge from anions to cations, so they compare only between sites with like neighbours, and to about 0.03 electron. A positive imbalance makes Vzz more positive, but uneven p orbitals, which aren't counted, often outweigh it.", "The gradient at Ni1, Ni2, Ni3, Ni4, Ni5, Ni6 and Ni7 is less sure than the known error says. In our repeats of gradients over 0.3 × 10²¹ V/m² that passed our other checks, our DFT code's and VASP's sizes differed by over a quarter at 17 of 48 sites of Ni and 12 of 44 of Ir, against 4% of all others.", "At Sr, P1, P2, P3, P4 and P5, a coarser mesh of k-points may change the gradient by up to a quarter, or by 0.04 × 10²¹ V/m² where it is small.", "Where the asymmetry is near 1, Vzz's sign and axis say little."]}, "run_times": {"this_property": ["Our DFT code, r²SCAN single point with electric field gradients, 2 runs (68 atoms): 1.9 min (60 k-points) and 4.3 min (120 k-points) on 16 vCPUs (AMD EPYC).", "Our DFT code, r²SCAN single point (68 atoms, 96 k-points): 4.7 min on 16 vCPUs (AMD EPYC).", "Together these used 2.9 vCPU-hours."]}}